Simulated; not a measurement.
{"material": "amorphous Ta₅₁Ba₂₅Si₁₇Zr₇ oxide", "nominal_atomic_percent": {"Ba": 8.32, "O": 66.72, "Si": 5.66, "Ta": 16.97, "Zr": 2.33}, "how_its_cells_were_made": "The learned potential PET-MAD-S 1.6 cooled 6 melts of about 99 atoms (starting temperature 4300 to 4500 K) at 94 to 99 K/ps, with its pressure corrected to DFT's, to 45% of their starting temperature, and then to 300 K in a few ps. VASP, in r²SCAN+rVV10 without spin, then relaxed each glass's atoms and volume at 0 K. Springs kept the hot anions from pairing. So fast a quench leaves more disorder than a real glass has, and the composition may really crystallise or unmix.", "cell": "Number 3 of 6. One cell's values scatter about the glass's.", "atoms_in_the_cell": {"Ba": 8, "O": 66, "Si": 6, "Ta": 16, "Zr": 3}, "structure": {"method": "A learned potential's quench, last relaxed in r²SCAN+rVV10 by our DFT code.", "cubic_cell_side_angstrom": 11.344, "positions_angstrom": {"Ba": [[8.72, 10.36, 2.92], [7.86, 7.0, 5.74], [10.38, 1.45, 6.12], [6.35, 9.22, 10.64], [3.8, 3.97, 4.14], [10.02, 8.1, 9.18], [3.09, 5.78, 0.46], [1.87, 10.41, 4.17]], "O": [[2.9, 3.45, 1.66], [10.1, 3.58, 7.74], [6.4, 9.6, 1.92], [7.97, 1.12, 7.48], [11.0, 10.05, 0.68], [4.53, 9.09, 4.25], [1.79, 5.24, 6.67], [9.29, 0.46, 10.97], [4.57, 0.19, 5.71], [6.19, 2.46, 5.38], [4.64, 8.99, 8.17], [2.38, 1.25, 11.02], [8.7, 3.5, 4.57], [2.78, 7.37, 7.67], [8.48, 10.1, 8.99], [3.04, 11.29, 8.5], [1.56, 10.1, 10.17], [10.01, 4.92, 10.03], [2.6, 1.49, 3.56], [6.94, 4.51, 9.64], [10.44, 6.15, 4.26], [4.28, 8.37, 1.04], [4.49, 5.17, 7.05], [9.67, 2.08, 2.2], [8.6, 5.62, 2.26], [8.05, 6.7, 10.93], [5.06, 2.4, 10.94], [8.43, 6.25, 8.19], [8.77, 2.53, 9.66], [2.58, 10.69, 1.61], [6.91, 7.41, 3.24], [5.25, 1.07, 7.94], [1.62, 0.71, 6.29], [7.21, 1.61, 0.97], [5.95, 6.92, 9.39], [1.3, 4.01, 9.05], [0.89, 7.83, 4.97], [10.96, 4.94, 1.53], [3.19, 8.21, 9.97], [9.62, 8.64, 4.85], [6.47, 0.41, 9.97], [0.01, 1.29, 9.05], [5.82, 5.79, 0.42], [3.34, 2.42, 8.69], [10.89, 2.58, 11.22], [0.08, 3.0, 3.76], [5.32, 7.47, 6.35], [11.04, 8.4, 2.73], [2.94, 9.64, 6.49], [0.85, 8.73, 7.86], [8.38, 4.02, 0.48], [1.57, 8.15, 0.91], [3.2, 2.95, 6.35], [4.7, 1.19, 1.8], [10.44, 7.42, 0.38], [5.82, 3.56, 2.05], [0.73, 1.25, 1.65], [10.89, 0.36, 3.83], [4.23, 10.7, 10.69], [6.5, 4.89, 4.42], [3.62, 5.4, 9.27], [4.66, 6.37, 2.72], [7.87, 0.43, 4.9], [6.54, 10.06, 6.42], [10.77, 6.6, 7.21], [7.54, 4.19, 6.77]], "Si": [[11.12, 1.64, 2.9], [7.23, 3.7, 5.24], [0.02, 8.55, 1.14], [5.71, 2.24, 1.11], [6.7, 5.9, 10.44], [10.76, 7.76, 4.21]], "Ta": [[8.17, 0.53, 9.32], [8.43, 4.47, 8.42], [4.44, 1.04, 9.72], [3.28, 1.11, 6.89], [2.94, 4.19, 7.9], [1.06, 7.04, 6.71], [5.34, 8.32, 2.72], [11.04, 3.15, 9.37], [2.93, 9.49, 0.26], [2.8, 1.62, 1.74], [8.93, 2.25, 0.41], [6.61, 0.68, 6.16], [4.53, 6.78, 8.09], [4.81, 9.33, 6.2], [9.57, 5.63, 0.48], [2.57, 9.35, 8.52]], "Zr": [[10.06, 4.46, 3.34], [6.47, 5.46, 2.39], [0.53, 0.47, 10.97]]}}, "density": {"method": "The volume that VASP's r²SCAN+rVV10 gave after the learned potential's quench.", "known_error": "It was 4% from the measured density (root mean square) in 45 oxide glasses and dense films.", "g_per_cm3": 6.25}, "thermal_conductivity": {"method": "Calculated by the harmonic theory of Allen and Feldman, in r²SCAN+rVV10 without spin, by our plane-wave PAW DFT code. That relaxed the cell's atoms again at its volume, to 0.003 eV/Å, and found its force constants by perturbation theory, at 500 eV and Γ. They were interpolated to 4×4×4 wavevectors, with the long-ranged forces of the Born charges. A mode's diffusivity sums its couplings to the others by the heat flux, and we gave that sum's delta function a Gaussian's standard deviation of 1.1 meV, which is four spacings of the lower half of the modes. The modes have Bose–Einstein statistics, and the structure is frozen at every temperature. Anharmonicity, the long free paths of sound waves, any electrons' heat and a film's interfaces are left out.", "known_error": "It usually reads low, and it failed its check on films. For about 55 bulk oxide glasses at room temperature, it gave a median 0.8 of the measured value, and 0.65 to 1.1 for eight in ten. About a quarter of those were measured as diffusivities, which we multiplied by our own heat capacities. For 19 oxide and nitride films the median was 0.8 too, but that range was 0.5 to 1.6, and it predicted the changes between one laboratory's films no better than assuming none. In–Zn and In–Ga–Zn oxides read 0.45 to 0.75, and no oxide of Hf or Zr could be checked. Other temperatures are nearly unchecked, and the cold values can be much lower still, as Si₃N₄'s was at 100 K.", "at_300_k_w_per_m_k": 0.53, "along_x_y_and_z_at_300_k_w_per_m_k": [0.497, 0.563, 0.53], "by_temperature_w_per_m_k": {"100 K": 0.294, "150 K": 0.381, "200 K": 0.445, "250 K": 0.494, "300 K": 0.53, "400 K": 0.579, "500 K": 0.608, "600 K": 0.627}}, "dielectric_response": {"method": "Perturbation theory in r²SCAN+rVV10 by our DFT code, on a shifted 2×2×2 mesh, with the ions' part from the harmonic modes at Γ. One soft mode can dominate that part in a cell.", "known_error": "These weren't themselves checked against measurements. In 356 oxide cells both constants were a median 2% above those of a method in VASP, whose static constant erred by about 25% against measured oxides. That one was 1.6 to 1.8 times too high for five of nine films with much La or Zr, and only 0.4 to 0.6 of the four highest measured constants, those of Nb₂O₅, SrTa₂O₆, LaLuO₃ and a bismuth borate.", "electronic_dielectric_constant": 3.62, "static_dielectric_constant": 14.2, "mean_born_charges_e": {"Ba": 2.88, "O": -2.21, "Si": 3.68, "Ta": 5.37, "Zr": 4.88}}, "run_times": ["r²SCAN+rVV10 relaxation, perturbation theory with a field and Allen–Feldman sums in our DFT code (99 atoms): 591 s on 16 vCPUs (AMD EPYC)."]}